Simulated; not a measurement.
{"formula": "C8H5N5", "space_group": "P-1", "property": "Bader charges", "method": {"name": "r²SCAN+rVV10, with Bader's analysis of the density", "program": "our DFT code", "known_error": "In our tests on over 100 crystals, our DFT code's and VASP's mean charges of an element differed by 0.01 e in the median, and by about 0.3 e at most, in perchlorates, where our DFT code's match a calculation with all the electrons."}, "notes": ["Sites are numbered by element in the order of the structure's list, and are given only where an element's atoms differ by 0.05 e or more.", "A Bader charge is not an oxidation state: in a salt it's usually smaller, and in an alloy it also counts how the atoms share the space.", "Our own script averages the atoms' charges, and gives any maximum of the density on a bond between two like atoms of a non-metal or metalloid to those atoms.", "The remaining notes are on the crystal's structure and ground state.", "In a crystal of molecules, the gap in r²SCAN+rVV10 was typically 35 to 45% narrower than by G₀W₀ in our tests."], "structure": {"cell": {"a": 6.444, "b": 6.449, "c": 10.089, "alpha": 79.81, "beta": 83.67, "gamma": 75.56}, "sites": [["C", "2i", 0.016, 0.1632, 0.1388], ["C", "2i", 0.0335, 0.7194, 0.7382], ["C", "2i", 0.1088, 0.7161, 0.9731], ["C", "2i", 0.207, 0.6204, 0.3767], ["C", "2i", 0.3597, 0.8298, 0.6146], ["C", "2i", 0.3727, 0.2952, 0.7832], ["C", "2i", 0.4101, 0.489, 0.7086], ["C", "2i", 0.403, 0.468, 0.3606], ["H", "2i", 0.0071, 0.4374, 0.2367], ["H", "2i", 0.0186, 0.9971, 0.8357], ["H", "2i", 0.061, 0.184, 0.3441], ["H", "2i", 0.1869, 0.1422, 0.1068], ["H", "2i", 0.2766, 0.9964, 0.5848], ["N", "2i", 0.0479, 0.7478, 0.3916], ["N", "2i", 0.2111, 0.6173, 0.0602], ["N", "2i", 0.2597, 0.6823, 0.6902], ["N", "2i", 0.3481, 0.1319, 0.8436], ["N", "2i", 0.4369, 0.2554, 0.4181]], "relaxed_in": "r²SCAN+rVV10", "starting_structure": "a measured one from the Crystallography Open Database"}, "values": {"mean_charges_e": {"C": 0.7, "H": 0.13, "N": -1.26}, "charges_of_unlike_sites_e": {"C1": 0.09, "C2": 0.35, "C3": 0.95, "C4": 0.95, "C5": 1.07, "C6": 0.97, "C7": 0.57, "C8": 0.65, "H1": 0.1, "H2": 0.12, "H3": 0.11, "H4": 0.13, "H5": 0.21, "N1": -1.27, "N2": -1.3, "N3": -1.3, "N4": -1.22, "N5": -1.19}, "mean_basin_volumes_Å3": {"C": 8.8, "H": 5.5, "N": 19.0}}, "ground_state": {"method": "r²SCAN+rVV10", "program": "our DFT code", "energy_above_hull_meV_per_atom": 326, "magnetic_order": "none"}, "notes_on_the_results": {"notes": ["The basins leave out 3% of the cell, where the density is under 0.001 electrons per bohr³.", "The remaining notes are on the crystal's structure and ground state.", "Its volume ends 7% smaller than in the measured structure from which it began. The calculation leaves out thermal and zero-point expansion."]}, "run_times": {"this_property": ["Our DFT code, r²SCAN+rVV10 single point with Bader charges (36 atoms, 108 k-points): 24 s on 16 vCPUs (AMD EPYC)."]}}